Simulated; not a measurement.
{"material": "amorphous SiO₂/largely crystalline HfO₂ with an oxide layer of 75% Mg and 25% W", "family": "dipole layers between amorphous silica and largely crystalline hafnia", "design": {"dopant": "Mg", "codopant": "W", "share": 25}, "added_cations_1e14_per_cm2": {"Mg": 5.44, "W": 1.81}, "method": "Learned potentials made this structure. NEP89 quenched the two films, and PET-MAD relaxed them, and then, with every mass set to 25 u, melted the middle of the stack at 5000 K, held it at 3200 K for 4.5 ps, cooled it to 1400 K in 9 ps and then to 100 K, and relaxed it. r²SCAN at 500 eV (PAW, Γ point, dipole correction) then relaxed it for up to 12 steps, towards 0.12 eV/Å. Atoms tagged 0 stayed where the potentials put them, and those tagged 2 moved as one body. The undoped stacks' and crystalline oxides' values were calculated beforehand in the DFT code, with the same PAW files. A threshold shift is the vacuum step of a blank, which is the same stack with a layer of HfO₂, less this stack's.", "check_against_measurements": "This method missed its check: for six elements, differences between mean shifts were 0.32 V off, where 0.25 was allowed and predicting no change gives 0.44. That supports a large change's direction, and not its size. The other quantities are unchecked. No measured shift was compared for W.", "limits": "There is no silicon channel, gate metal or fixed charge, and the layer was put at the interface by hand. The potentials have no explicit long-range electrostatics. PET-MAD's energies favour large dipoles more than r²SCAN's do, so it probably exaggerates differences between layers. The slab's free faces can set its gap. The melt's height is fixed by an assumed volume for each oxide, which the added thickness mostly repeats.", "note": "This is one small glass. Its step scatters from glass to glass by 0.6 to 1.2 V, depending on the layer, so only the mean of many is a prediction. A state's shares are as the DFT code divides it among the atoms, and another division would give other shares.", "zero_of_the_shifts": "The blank only adds HfO₂ to HfO₂, which should shift nothing, yet its vacuum step lies 0.26 ± 0.05 V from that of the stack with no layer, for an unknown cause. So the zero of these shifts is unsure by about that much, and those from the blank were mostly more negative than the measured ones. This layer's mean shift is negative from the blank and positive from the stack with no layer, so the calculation doesn't show which way it moves a threshold.", "threshold_shift_of_all_cells_V": {"mean": -0.252, "standard_error": 0.067, "cells": 127, "mean_from_the_stack_with_no_layer": 0.016}, "r2SCAN": {"vacuum_step_hafnia_less_silica_eV": -0.993, "slab_gap_eV": 2.336, "highest_filled_state_shares": {"O": 0.95, "Si": 0.02, "Hf": 0.02, "Mg": 0.01, "W": 0.0}, "lowest_empty_state_shares": {"O": 0.37, "Si": 0.0, "Hf": 0.07, "Mg": 0.0, "W": 0.56}, "threshold_shift_V": -0.507, "largest_force_left_eV_per_angstrom": 0.659, "dopants": {"Mg": {"effective_coordination_number": 3.85, "oxygen_bond_angstrom": 2.016, "share_of_its_oxygens_on_Si": 0.67, "share_of_its_oxygens_on_Hf": 0.39}, "W": {"effective_coordination_number": 4.62, "oxygen_bond_angstrom": 1.853, "share_of_its_oxygens_on_Si": 0.0, "share_of_its_oxygens_on_Hf": 0.82}}, "Si_O_Si_bridges": 41, "oxygens_on_one_Si": 14, "O_O_bonds": 0}, "structure_from_the_learned_potentials": {"cell_angstrom": [10.5, 10.5, 29.0], "elements": "O Si O O O O Si O O O Si O O O Si O O Si O Si O Si O O O Si O Si Si O Si Si O O O O Si O O O O O Si O O O O O Si Si Si Si O O O O O O O O Si O O Si Si Si O O Si O Si O O Hf O Hf Hf Hf Hf O Hf O Hf Hf O O Hf O Hf O Hf O Hf O O Hf O O O Hf O Hf O O O O O O O O O O Hf O O O O O O O O O O O Hf Hf Hf O Hf O O Hf O O O O Hf O Hf O Hf O O O Mg O O O W O O Mg Mg W O O O O Mg Mg Mg O O O", "tags": "01010000100110100100010101110100001000111101111011010101101111101001001111221122122112121211222211111221222112212122211112221221111212111222212111111111111111111111", "positions_angstrom": [[2.121, 7.28, 5.337], [6.86, 9.599, 9.804], [10.264, 1.556, 8.072], [8.597, 7.25, 14.797], [2.691, 8.242, 7.827], [8.355, 8.876, 6.892], [4.831, 10.38, 6.221], [0.05, 10.174, 6.112], [7.881, 2.543, 11.464], [6.27, 8.581, 8.46], [0.687, 0.964, 6.849], [3.8, 7.038, 11.242], [1.668, 2.816, 9.861], [10.127, 7.461, 5.708], [2.251, 6.664, 11.282], [0.096, 8.623, 8.124], [5.405, 4.219, 6.487], [5.502, 4.621, 10.083], [1.073, 3.748, 7.677], [0.381, 2.865, 8.832], [3.674, 9.359, 5.643], [9.477, 2.528, 11.29], [3.021, 3.514, 5.814], [8.409, 9.336, 10.22], [0.8, 4.905, 5.354], [4.2, 6.307, 15.462], [4.65, 5.688, 14.085], [3.977, 1.251, 11.524], [0.868, 6.426, 5.921], [6.416, 3.387, 9.575], [1.425, 3.586, 6.102], [3.498, 0.993, 8.444], [4.831, 1.484, 5.747], [4.603, 10.494, 7.814], [6.801, 0.725, 9.549], [6.742, 6.724, 6.73], [9.913, 8.779, 6.662], [4.023, 2.496, 8.046], [3.496, 0.744, 10.038], [1.928, 5.052, 11.424], [1.543, 7.446, 12.476], [10.318, 3.306, 12.414], [6.857, 8.356, 6.974], [4.029, 4.042, 10.401], [3.005, 7.404, 15.342], [9.705, 3.295, 9.84], [6.053, 5.757, 11.065], [1.055, 6.288, 7.54], [2.559, 3.652, 10.933], [10.465, 3.524, 14.057], [1.317, 7.613, 8.43], [10.027, 6.576, 15.115], [0.813, 2.128, 5.699], [0.455, 7.931, 14.668], [2.126, 0.716, 7.591], [1.698, 9.864, 13.784], [2.884, 2.424, 12.019], [6.137, 9.443, 5.978], [9.852, 0.933, 11.228], [1.487, 7.208, 9.945], [6.706, 2.073, 10.48], [10.029, 9.109, 12.343], [3.789, 10.124, 16.285], [5.452, 5.758, 7.101], [0.787, 8.648, 13.204], [3.242, 7.932, 6.309], [4.287, 6.706, 6.494], [5.809, 9.017, 10.876], [4.372, 2.923, 6.503], [5.309, 5.519, 8.707], [8.949, 10.094, 11.626], [10.339, 5.164, 14.342], [1.775, 3.883, 17.798], [7.018, 8.148, 15.67], [2.494, 3.281, 21.642], [4.244, 4.695, 22.127], [4.538, 5.756, 18.286], [9.36, 2.833, 19.467], [4.244, 9.942, 22.141], [5.998, 5.807, 21.847], [5.849, 8.487, 19.562], [9.493, 3.277, 21.646], [0.744, 4.692, 22.127], [2.512, 8.178, 19.521], [0.685, 4.337, 20.021], [2.494, 0.555, 21.845], [9.641, 8.314, 19.66], [4.243, 8.568, 23.613], [0.6, 0.252, 18.15], [7.74, 3.32, 23.6], [2.029, 9.038, 15.789], [4.289, 7.211, 19.717], [9.495, 2.026, 23.229], [2.493, 8.529, 21.657], [4.24, 3.323, 23.598], [0.745, 9.94, 22.141], [7.748, 4.284, 20.036], [9.266, 4.207, 17.98], [0.617, 1.8, 19.65], [0.701, 5.621, 18.365], [0.688, 0.125, 16.111], [7.746, 4.693, 22.131], [0.744, 6.127, 23.658], [7.738, 9.476, 19.97], [4.245, 0.884, 23.658], [5.991, 3.282, 21.643], [5.992, 8.53, 21.658], [7.919, 10.074, 15.949], [7.58, 1.732, 19.486], [0.745, 0.883, 23.659], [0.747, 3.321, 23.598], [9.502, 9.375, 18.029], [2.494, 7.274, 23.237], [5.998, 8.274, 13.988], [7.75, 6.126, 23.661], [9.494, 0.55, 21.85], [5.996, 0.555, 21.847], [0.788, 7.124, 19.832], [6.193, 4.243, 17.981], [6.503, 8.937, 17.726], [0.754, 9.664, 20.016], [9.495, 5.805, 21.843], [9.492, 8.526, 21.656], [4.244, 6.128, 23.657], [6.006, 3.003, 19.57], [7.743, 9.94, 22.143], [5.994, 2.031, 23.228], [0.068, 6.374, 16.627], [2.31, 2.913, 19.438], [9.391, 1.416, 17.753], [7.686, 10.414, 12.515], [2.495, 2.031, 23.227], [4.293, 2.081, 19.025], [2.493, 5.807, 21.842], [2.559, 6.425, 18.297], [1.872, 9.021, 17.798], [7.75, 0.06, 17.958], [7.744, 0.881, 23.663], [9.496, 7.273, 23.237], [0.744, 8.568, 23.613], [5.996, 7.276, 23.238], [4.238, 9.685, 19.93], [7.74, 8.567, 23.614], [6.487, 6.521, 19.07], [5.215, 7.356, 9.962], [2.418, 1.236, 18.008], [7.618, 6.207, 16.69], [3.779, 5.061, 16.46], [4.158, 1.134, 17.2], [1.497, 3.013, 14.451], [4.24, 4.422, 19.887], [5.312, 6.718, 12.696], [2.332, 1.289, 13.713], [7.779, 5.407, 18.211], [3.89, 2.302, 15.932], [5.449, 1.871, 11.456], [5.275, 6.999, 16.522], [9.074, 6.519, 18.985], [2.49, 3.738, 15.958], [9.413, 0.91, 15.601], [5.869, 9.818, 12.781], [9.41, 2.599, 14.782], [4.007, 0.273, 12.778], [5.961, 1.102, 17.424]]}, "structure_after_r2SCAN": {"cell_angstrom": [10.5, 10.5, 29.0], "elements": "O Si O O O O Si O O O Si O O O Si O O Si O Si O Si O O O Si O Si Si O Si Si O O O O Si O O O O O Si O O O O O Si Si Si Si O O O O O O O O Si O O Si Si Si O O Si O Si O O Hf O Hf Hf Hf Hf O Hf O Hf Hf O O Hf O Hf O Hf O Hf O O Hf O O O Hf O Hf O O O O O O O O O O Hf O O O O O O O O O O O Hf Hf Hf O Hf O O Hf O O O O Hf O Hf O Hf O O O Mg O O O W O O Mg Mg W O O O O Mg Mg Mg O O O", "tags": "01010000100110100100010101110100001000111101111011010101101111101001001111221122122112121211222211111221222112212122211112221221111212111222212111111111111111111111", "positions_angstrom": [[2.121, 7.28, 5.337], [6.747, 9.564, 9.773], [10.264, 1.556, 8.072], [7.922, 6.576, 15.167], [2.691, 8.242, 7.827], [8.355, 8.876, 6.892], [4.831, 10.38, 6.221], [0.05, 10.174, 6.112], [7.757, 2.37, 11.446], [6.27, 8.581, 8.46], [0.687, 0.964, 6.849], [3.682, 6.875, 11.156], [1.654, 2.708, 9.824], [10.127, 7.461, 5.708], [2.131, 6.518, 11.216], [0.096, 8.623, 8.124], [5.405, 4.219, 6.487], [5.416, 4.565, 10.069], [1.073, 3.748, 7.677], [0.381, 2.865, 8.832], [3.674, 9.359, 5.643], [9.344, 2.316, 11.233], [3.021, 3.514, 5.814], [8.257, 9.194, 10.232], [0.8, 4.905, 5.354], [3.596, 5.628, 15.279], [3.892, 5.169, 13.785], [3.794, 1.147, 11.566], [0.868, 6.426, 5.921], [6.284, 3.288, 9.612], [1.425, 3.586, 6.102], [3.498, 0.993, 8.444], [4.831, 1.484, 5.747], [4.603, 10.494, 7.814], [6.74, 0.676, 9.513], [6.742, 6.724, 6.73], [9.913, 8.779, 6.662], [4.023, 2.496, 8.046], [3.414, 0.692, 10.025], [1.752, 4.932, 11.282], [1.454, 7.176, 12.493], [10.095, 2.994, 12.46], [6.857, 8.356, 6.974], [3.94, 4.007, 10.348], [2.272, 6.556, 15.432], [9.676, 3.186, 9.868], [5.96, 5.648, 11.108], [1.055, 6.288, 7.54], [2.501, 3.561, 10.913], [10.038, 2.907, 14.097], [1.317, 7.613, 8.43], [9.416, 5.963, 15.161], [0.813, 2.128, 5.699], [-0.208, 7.246, 14.433], [2.126, 0.716, 7.591], [1.357, 9.236, 14.116], [2.822, 2.394, 12.012], [6.137, 9.443, 5.978], [9.686, 0.719, 11.17], [1.384, 7.211, 9.948], [6.546, 1.961, 10.499], [9.933, 8.862, 12.253], [3.078, 9.123, 16.544], [5.452, 5.758, 7.101], [0.484, 8.187, 13.226], [3.242, 7.932, 6.309], [4.287, 6.706, 6.494], [5.643, 9.038, 10.808], [4.372, 2.923, 6.503], [5.309, 5.519, 8.707], [8.826, 9.89, 11.634], [9.736, 4.519, 14.5], [1.154, 3.054, 17.787], [6.307, 7.696, 15.525], [1.55, 2.128, 21.626], [3.3, 3.542, 22.111], [3.572, 4.619, 18.426], [8.565, 1.88, 19.467], [3.3, 8.79, 22.125], [5.054, 4.654, 21.831], [4.968, 7.457, 19.484], [8.549, 2.125, 21.63], [-0.2, 3.54, 22.111], [1.621, 7.121, 19.551], [-0.231, 3.313, 19.964], [1.55, -0.598, 21.829], [8.663, 7.282, 19.605], [3.299, 7.416, 23.597], [-0.276, -0.718, 18.203], [6.796, 2.167, 23.584], [1.161, 8.073, 15.942], [3.424, 6.139, 19.766], [8.551, 0.874, 23.213], [1.549, 7.376, 21.641], [3.296, 2.17, 23.582], [-0.199, 8.788, 22.125], [6.846, 3.222, 19.968], [8.529, 3.276, 17.962], [-0.224, 0.784, 19.704], [-0.181, 4.677, 18.287], [-0.27, -0.902, 16.19], [6.802, 3.54, 22.115], [-0.2, 4.974, 23.642], [6.81, 8.347, 20.018], [3.301, -0.269, 23.642], [5.047, 2.13, 21.627], [5.048, 7.378, 21.642], [7.045, 9.612, 15.947], [6.827, 0.65, 19.618], [-0.199, -0.27, 23.643], [-0.197, 2.169, 23.582], [8.575, 8.496, 18.063], [1.55, 6.121, 23.221], [5.612, 7.932, 13.713], [6.806, 4.974, 23.645], [8.55, -0.603, 21.834], [5.052, -0.597, 21.831], [-0.188, 6.065, 19.744], [5.209, 3.108, 18.04], [5.661, 8.167, 17.704], [-0.212, 8.581, 20.031], [8.551, 4.652, 21.827], [8.548, 7.374, 21.64], [3.3, 4.975, 23.641], [5.175, 1.788, 19.557], [6.799, 8.788, 22.127], [5.05, 0.878, 23.212], [-0.415, 5.925, 16.644], [1.446, 1.937, 19.442], [8.584, 0.587, 17.768], [7.622, 10.132, 12.638], [1.551, 0.879, 23.211], [3.333, 0.965, 19.209], [1.549, 4.654, 21.826], [1.696, 5.478, 18.287], [1.098, 8.175, 17.929], [6.918, -0.761, 17.979], [6.8, -0.271, 23.647], [8.552, 6.12, 23.221], [-0.2, 7.416, 23.597], [5.052, 6.123, 23.222], [3.327, 8.591, 19.913], [6.796, 7.414, 23.598], [5.484, 5.532, 18.679], [5.187, 7.293, 10.018], [1.489, 0.402, 17.887], [6.799, 4.541, 16.371], [3.317, 4.37, 16.348], [3.282, 0.197, 17.294], [1.05, 2.374, 14.49], [3.221, 3.332, 19.934], [4.92, 6.342, 12.696], [2.127, 0.641, 13.976], [6.841, 4.268, 18.033], [3.118, 1.279, 15.886], [5.341, 1.621, 11.516], [4.82, 6.449, 15.957], [8.026, 5.637, 18.644], [2.01, 2.994, 15.993], [8.675, 0.241, 15.54], [5.702, 9.613, 12.714], [8.97, 1.917, 14.712], [3.684, 0.074, 12.759], [5.089, 0.352, 17.686]]}, "run_times": ["melt and quench of 2 cells with the learned potential PET-MAD, 64 runs (164 atoms): 1,999 to 5,488 s each on 4 vCPUs (AMD EPYC, Intel Xeon).", "r²SCAN relaxation, 128 runs (164 atoms): 104 to 896 s each on 16 vCPUs (AMD EPYC, Intel Xeon).", "HSE06 single point, 4 runs (164 atoms): 408 to 715 s each on 16 vCPUs (AMD EPYC, Intel Xeon)."]}